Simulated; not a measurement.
{"formula": "Ba5SrZn6", "space_group": "Cmmm", "property": "electric field gradients and quadrupole couplings", "method": {"name": "r²SCAN", "program": "dft", "known_error": "In our tests on 74 crystals, 83 quadrupole couplings of various elements lay typically 10% from the measured ones, and within 25% four times in five, though small ones can be far off."}, "notes": ["The gradients are for atoms at rest. Vzz is the tensor's principal value of largest size. A coupling is the size of eQVzz/h, for the isotope's tabulated quadrupole moment Q (Stone, IAEA, INDC(NDS)-0833, 2021). A site's number counts its element's sites in the structure's order."], "caution": "Some of these results are doubtful; see the notes after them.", "values": {"sites": {"Ba1": {"Vzz_1e21_V_per_m2": -2.11, "asymmetry": 0.48, "isotope": "137Ba", "quadrupole_coupling_size_MHz": 12.1, "highest_NQR_line_MHz": 6.26}, "Ba2": {"Vzz_1e21_V_per_m2": 0.54, "asymmetry": 0.87, "isotope": "137Ba", "quadrupole_coupling_size_MHz": 3.09, "highest_NQR_line_MHz": 1.73}, "Ba3": {"Vzz_1e21_V_per_m2": 1.65, "asymmetry": 0.06, "isotope": "137Ba", "quadrupole_coupling_size_MHz": 9.44, "highest_NQR_line_MHz": 4.72}, "Sr": {"Vzz_1e21_V_per_m2": 0.55, "asymmetry": 0.09, "isotope": "87Sr", "quadrupole_coupling_size_MHz": 4.05, "highest_NQR_line_MHz": 0.675}, "Zn1": {"Vzz_1e21_V_per_m2": -0.67, "asymmetry": 0.92, "Vzz_axis": "along a", "isotope": "67Zn", "quadrupole_coupling_size_MHz": 1.98, "highest_NQR_line_MHz": 0.532}, "Zn2": {"Vzz_1e21_V_per_m2": -0.78, "asymmetry": 0.13, "Vzz_axis": "along its bonds to Ba and Sr", "isotope": "67Zn", "quadrupole_coupling_size_MHz": 2.3, "highest_NQR_line_MHz": 0.689}}}, "structure": {"cell": {"a": 5.741, "b": 17.219, "c": 8.046}, "sites": [["Ba", "2a", 0, 0, 0], ["Ba", "4i", 0, 0.3328, 0], ["Ba", "4j", 0, 0.3332, 0.5], ["Sr", "2d", 0, 0, 0.5], ["Zn", "4l", 0, 0.5, 0.2607], ["Zn", "8n", 0, 0.1635, 0.2555]], "relaxed_in": "r²SCAN", "starting_structure": "a calculated one from the Alexandria database"}, "ground_state": {"method": "r²SCAN", "program": "dft", "energy_above_hull_meV_per_atom": 37, "magnetic_order": "none"}, "notes_on_the_results": {"notes": ["At Zn1, a coarser mesh of k-points changes the gradient by 15%.", "At Zn2, a coarser mesh of k-points changes the gradient by 8%.", "At Ba1, Ba2, Ba3 and Sr, a coarser mesh of k-points may change the gradient by up to a quarter, or by 0.04 × 10²¹ V/m² where it is small.", "Where the asymmetry is near 1, Vzz's sign and axis say little."]}, "run_times": {"this_property": ["r²SCAN single point with electric field gradients, 2 runs (12 atoms): 11 s (216 k-points) and 20 s (480 k-points) on 16 vCPUs (AMD EPYC)."]}}